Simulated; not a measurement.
{"formula": "Sr2Fe2OSe2F2", "space_group": "I4/mmm", "property": "band gap", "method": {"name": "HSE06, without phonons or spin–orbit coupling", "program": "dft", "known_error": "In our tests on 44 magnetic insulators of 3d metals, HSE06 missed the measured gap, mostly an edge of absorption, by 0.7 eV on average, and was usually too wide."}, "notes": ["Whether the gap is direct is judged in the zone of the magnetic cell, which is 4 times as large as the crystal's primitive cell and folds its bands.", "Excitations within a partly filled d shell can absorb light far below this gap.", "The remaining notes are on the crystal's structure and ground state.", "r²SCAN can choose the wrong magnetic order, or give one to a crystal that really has none.", "r²SCAN puts the magnetic metals Cr, Fe and Co too low in energy beside many of their compounds, so this crystal's energy above the hull may be too high."], "structure": {"cell": {"a": 4.069, "c": 18.755}, "sites": [["Sr", "4e", 0, 0, 0.1746], ["Fe", "4c", 0, 0.5, 0], ["O", "2a", 0, 0, 0], ["Se", "4e", 0, 0, 0.4042], ["F", "4d", 0, 0.5, 0.25]], "relaxed_in": "r²SCAN", "starting_structure": "a calculated one from the Materials Project"}, "values": {"band_gap_eV": 3.02, "gap_type": "indirect", "least_direct_gap_eV": 3.09}, "ground_state": {"method": "r²SCAN", "program": "dft", "energy_above_hull_meV_per_atom": 26, "band_gap_eV": 0.64, "magnetic_order": "antiferromagnetic"}, "run_times": {"this_property": ["HSE06 single point with band energies (36 atoms, 12 k-points, bands at 4 k-points, spin-polarised): 66 s on 32 vCPUs (AMD EPYC)."]}}